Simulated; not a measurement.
{"formula": "LiCd2MoF8", "space_group": "Cmmm", "property": "Bader charges", "method": {"name": "r²SCAN+U (U = 2.7 eV on Mo), with Bader's analysis of the density", "program": "our DFT code", "known_error": "In our tests on over 100 crystals, our DFT code's and VASP's mean charges of an element differed by 0.01 e in the median, and by about 0.3 e at most, in perchlorates, where our DFT code's match a calculation with all the electrons."}, "notes": ["A Bader charge is not an oxidation state: in a salt it's usually smaller, and in an alloy it also counts how the atoms share the space.", "Our own script averages the atoms' charges, and gives any maximum of the density on a bond between two like atoms of a non-metal or metalloid to those atoms.", "The remaining notes are on the crystal's structure and ground state.", "The gap in r²SCAN+U may be too narrow, but a U on Mo or W can also open a gap in a crystal that is really a metal.", "r²SCAN+U can choose the wrong magnetic order, or give one to a crystal that really has none."], "caution": "The crystal's structure or ground state is in some doubt; see the notes after the results.", "structure": {"cell": {"a": 6.866, "b": 7.056, "c": 6.831}, "sites": [["Li", "2a", 0, 0, 0], ["Cd", "4l", 0, 0.5, 0.2356], ["Mo", "2d", 0, 0, 0.5], ["F", "4g", 0.283, 0, 0], ["F", "4h", 0.3011, 0, 0.5], ["F", "8n", 0, 0.1859, 0.2661]], "relaxed_in": "r²SCAN+U (U = 2.7 eV on Mo)", "starting_structure": "a calculated one from the Alexandria database"}, "values": {"mean_charges_e": {"Li": 0.93, "Cd": 1.52, "Mo": 2.18, "F": -0.77}, "mean_basin_volumes_Å3": {"Li": 3.4, "Cd": 14.3, "Mo": 13.0, "F": 15.0}}, "ground_state": {"method": "r²SCAN+U", "program": "our DFT code", "energy_above_hull_meV_per_atom": 38, "magnetic_order": "ferromagnetic", "kind_of_order_is_decided_in_this_method": false}, "notes_on_the_results": {"notes": ["The remaining notes are on the crystal's structure and ground state.", "The crystal's relaxation began in space group P-1 with 12 atoms in the primitive cell, and ended within 0.03 Å of the higher symmetry of space group Cmmm.", "The magnetic order is undecided, since the lowest states are too close to rank with confidence.", "The gap depends on the order: in r²SCAN+U and on the same k-points, another state, with opposed spins and no net moment, has a gap that is 0.08 eV wider."]}, "run_times": {"this_property": ["Our DFT code, r²SCAN+U single point with Bader charges (12 atoms, 240 k-points, spin-polarised): 29 s on 16 vCPUs (Intel Xeon)."]}}